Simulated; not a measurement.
{"formula": "Fe3(HPO4)4·4H2O", "space_group": "P2_1/c", "property": "band gap", "method": {"name": "HSE06, without phonons or spin–orbit coupling", "program": "dft", "known_error": "In our tests on 44 magnetic insulators of 3d metals, HSE06 missed the measured gap, mostly an edge of absorption, by 0.7 eV on average, and was usually too wide."}, "notes": ["Whether the gap is direct is judged in the zone of the magnetic cell, which is twice as large as the crystal's primitive cell and folds its bands.", "The remaining notes are on the crystal's structure and ground state.", "r²SCAN+U can choose the wrong magnetic order, or give one to a crystal that really has none."], "structure": {"cell": {"a": 5.122, "b": 16.539, "c": 9.946, "beta": 119.31}, "sites": [["Fe", "2a", 0, 0, 0], ["Fe", "4e", 0.108, 0.1989, 0.381], ["H", "4e", -0.0131, 0.6161, 0.6712], ["H", "4e", 0.3131, 0.4656, 0.0285], ["H", "4e", 0.13, 0.0482, 0.76], ["H", "4e", 0.4203, 0.5835, 0.4384], ["H", "4e", 0.3198, 0.2042, 0.6915], ["H", "4e", 0.4252, 0.7081, 0.8504], ["P", "4e", 0.2647, 0.6923, 0.5044], ["P", "4e", 0.4656, 0.5745, 0.1841], ["O", "4e", -0.0088, 0.5583, 0.6917], ["O", "4e", 0.0672, 0.7002, 0.5779], ["O", "4e", 0.1273, 0.73, 0.3438], ["O", "4e", 0.212, 0.6356, 0.1236], ["O", "4e", 0.2926, 0.5971, 0.4881], ["O", "4e", 0.3089, 0.0957, 0.3694], ["O", "4e", 0.328, 0.0118, 0.6231], ["O", "4e", 0.375, 0.1857, 0.6154], ["O", "4e", 0.3851, 0.066, 0.1401], ["O", "4e", 0.4223, 0.2256, 0.8909]], "relaxed_in": "r²SCAN+U (U = 2.5 eV on Fe)", "starting_structure": "a measured one from the Crystallography Open Database"}, "values": {"band_gap_eV": 1.85, "gap_type": "direct", "least_direct_gap_eV": 1.85, "sizes_of_the_largest_moments_within_atomic_spheres_μB": {"Fe": 4.07}}, "ground_state": {"method": "r²SCAN+U", "program": "dft", "energy_above_hull_meV_per_atom": 5, "band_gap_eV": 1.32, "magnetic_order": "antiferromagnetic"}, "run_times": {"this_property": ["HSE06 single point (156 atoms, 3 k-points, spin-polarised): 3.2 min on 32 vCPUs (Intel Xeon)."]}}